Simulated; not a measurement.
{"formula": "Na2CeSbTe4", "space_group": "P2/m", "property": "orbital make-up of the electronic states", "method": {"name": "r²SCAN+rVV10, with Löwdin's projections of the states", "program": "our DFT code", "known_error": "In our tests on 61 crystals, our DFT code and VASP agreed within 0.05 eV on a centre and 1 point on a share nine times in ten, but another choice of orbitals often changes a share by 10 to 60% of itself, and typically moves a centre by 0.1 eV, or by 0.3 for an early metal's d and 0.7 for a metal's p."}, "notes": ["Our DFT code projects the states on free atoms' orbitals, made orthogonal by Löwdin's method, and our own script averages over energy, so counts and shares are approximate.", "A shell's centre is the mean energy of the middle 80% of its filled states, over all its element's atoms, and its marks are the means around their 10% and 90% points. Its count includes its share of the bonds, so a formally empty shell has one too.", "Energies are from the valence-band top, and states are counted down to −12 eV, or −17 for Ce 5d, Sb 5s, Sb 5p, Te 5s and Te 5p. A shell may have gaps between its marks, so its centre is a mean and needn't be a level. Weight in a distant band can pull a mark far out, and the centre too.", "The shares of the highest filled and the lowest empty state are means over any states that are degenerate with them. Those within 0.3 eV can differ, since a flatter band nearby can outweigh that state.", "The rest of the states lies in shells that aren't named, such as most elements' outer s, or in no orbital, as between the atoms. Most metals' empty p shells aren't projected on, so their neighbours' counts and shares take in part of that weight.", "The d shell of Ce is wide enough to take in part of the neighbours' states, so its weight in the filled states can be too high.", "These states are calculated without spin–orbit coupling, which would split Ce 4f, Sb 5p and Te 5p, and could mix or swap the make-up of the band edges.", "The remaining notes are on the crystal's structure and ground state.", "r²SCAN leaves the 4f electron of trivalent Ce at the Fermi level, which can make an insulator a metal. A partly filled 4f shell has several states in r²SCAN, and a calculation can end in one that is up to 0.1 eV per atom above the lowest.", "The ground state leaves out spin–orbit coupling, which may narrow or close its gap.", "Beside the open 4f shell of trivalent Ce, Eu or Yb, the gap in r²SCAN+rVV10 usually opens at the 4f levels, and was 4 to 8 times too narrow in our tests on five oxides.", "r²SCAN+rVV10 can choose the wrong magnetic order, or give one to a crystal that really has none."], "caution": "The crystal's structure or ground state is in some doubt; see the notes after the results.", "structure": {"cell": {"a": 7.827, "b": 4.463, "c": 7.84, "beta": 109}, "sites": [["Na", "1a", 0, 0, 0], ["Na", "1e", 0.5, 0.5, 0], ["Ce", "1f", 0, 0.5, 0.5], ["Sb", "1g", 0.5, 0, 0.5], ["Te", "2m", 0.2569, 0, 0.7413], ["Te", "2n", 0.2633, 0.5, 0.264]], "relaxed_in": "r²SCAN+rVV10", "starting_structure": "a calculated one from the Alexandria database"}, "values": {"filled_shells": {"Ce 5d": {"electrons_per_atom": 1.8, "centre_eV": null, "lower_mark_eV": null, "upper_mark_eV": -1.4}, "Ce 4f": {"electrons_per_atom": 1.2, "centre_eV": -0.17, "lower_mark_eV": -1.5, "upper_mark_eV": 0.0}, "Sb 5s": {"electrons_per_atom": 2.0, "centre_eV": -9.01, "lower_mark_eV": -12.2, "upper_mark_eV": -1.8}, "Sb 5p": {"electrons_per_atom": 2.6, "centre_eV": null, "lower_mark_eV": null, "upper_mark_eV": -2.7}, "Te 5s": {"electrons_per_atom": 1.8, "centre_eV": -10.89, "lower_mark_eV": -11.8, "upper_mark_eV": -9.0}, "Te 5p": {"electrons_per_atom": 4.7, "centre_eV": -2.32, "lower_mark_eV": -4.1, "upper_mark_eV": -1.2}}, "shares_within_0.3_eV_of_the_valence_band_top_percent": {"Ce 4f": 99}, "shares_within_0.3_eV_of_the_conduction_band_bottom_percent": {"Sb 5p": 42, "Ce 4f": 21, "Te 5p": 14, "Te 5s": 7, "Ce 5d": 2, "the rest": 14}, "shares_of_the_highest_filled_state_percent": {"Ce 4f": 100}, "shares_of_the_lowest_empty_state_percent": {"Sb 5p": 47, "Ce 4f": 16, "Te 5p": 10, "Te 5s": 9, "the rest": 17}, "other_spins_edge_below_the_valence_band_top_eV": 0.6, "other_spins_edge_above_the_conduction_band_bottom_eV": 0.03, "top_and_bottom_have_opposite_spins": false}, "ground_state": {"method": "r²SCAN+rVV10", "program": "our DFT code", "energy_above_hull_meV_per_atom": 14, "magnetic_order": "ferromagnetic", "kind_of_order_is_decided_in_this_method": false}, "notes_on_the_results": {"notes": ["Part of Ce 5d lies far down, among the s bands, which pull its lower mark down to −9.7 eV, and can pull its centre too, which comes out at −3.08 eV, so neither is given as a value.", "Part of Sb 5p lies far down, among the s bands, which pull its lower mark down to −9.2 eV, and can pull its centre too, which comes out at −4.22 eV, so neither is given as a value.", "The remaining notes are on the crystal's structure and ground state.", "The magnetic order is undecided, since the states that were compared may fill their orbitals differently."]}, "run_times": {"this_property": ["Our DFT code, r²SCAN+rVV10 single point with density of states, 2 runs (8 atoms, 832-point k-mesh for the density of states, spin-polarised): 1.9 min (324 k-points) and 2.6 min (112 k-points) on 16 vCPUs (Intel Xeon)."]}}